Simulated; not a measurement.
{"formula": "NaLuPd6O8", "space_group": "Pm-3", "property": "dilute substitutional solute", "of": {"solute": "Co"}, "method": {"name": "r²SCAN supercell, relaxed in a fixed cell and corrected for its strain", "program": "dft", "known_error": "In pure non-magnetic metals, plain r²SCAN missed 22 measured heats of solution by 0.13 eV on average and up to 0.5, 32 changes of volume by 0.6 Å³ and up to 3.8, with transition metals' the worst, and 18 bindings with a vacancy by 0.07 eV and up to 0.2, and all three heats at saturation were 0.3 to 0.7 eV too high; no compound was checked."}, "notes": ["One atom of Co took the place of one of Lu or Pd or Na or O in a supercell of 64 atoms that repeats every 9.9 Å, and the atoms were relaxed in the fixed cell. Each of four unlike sites was calculated."], "caution": "Some of these results are doubtful; see the notes after them.", "structure": {"cell": {"a": 5.743}, "sites": [["Na", "1a", 0, 0, 0], ["Lu", "1b", 0.5, 0.5, 0.5], ["Pd", "6f", 0.2501, 0, 0.5], ["O", "8i", 0.2615, 0.2615, 0.2615]], "relaxed_in": "r²SCAN", "starting_structure": "a calculated one from the Materials Project"}, "values": {"replaces": "Lu", "heat_of_solution_from_its_element_eV": -0.93, "chemical_potential_of_the_replaced_atom_for_that_heat_from_its_element_eV": -8.29, "replaces_at_saturation": "Pd", "heat_of_solution_at_saturation_eV": 1.04, "change_of_volume_Å3_per_solute_atom": -6.6, "solute_moment_μB": 2.6}, "ground_state": {"method": "r²SCAN", "program": "dft", "energy_above_hull_meV_per_atom": 0, "magnetic_order": "none"}, "notes_on_the_results": {"notes": ["Its heat of solution on Lu is −0.93 eV, counted from ferromagnetic fcc Co (space group Fm-3m, lower in r²SCAN than its usual form), so dissolving it gives off heat. That is for the growth of the host that favours the solute most, with a chemical potential, counted from the element at 0 K, of −8.29 eV for Lu, in equilibrium with O₂ gas at 1000 K and 1 bar, solid PdO from the Materials Project and solid NaPd₃O₄ from the Materials Project. The heat would be −0.84 eV on Pd, 0.81 eV on Na and 4.64 eV on O, in the growth that favours each. So those differences needn't be site preferences. The Co prefers the site of Lu to that of Pd by 0.18 eV where the host is grown poorest in Lu, the site of Pd to that of Lu by 0.20 eV where it is poorest in Pd, the site of Pd to that of Lu by 0.11 eV where it is poorest in Na, and the site of Pd to that of Lu by 0.34 eV where it is poorest in O. At saturation the heat on Pd is 1.04 eV, with chemical potentials, counted from the elements at 0 K, of −1.72 eV for Co and 0.00 eV for Pd, in equilibrium with elemental Pd, solid Lu₂O₃ from the Materials Project, solid CoPdO₂ from the Materials Project and solid NaCoO₂ from the Materials Project. The higher the heat at saturation, the less dissolves. r²SCAN puts the magnetic metal Co too low in energy beside many of its compounds, so a heat that is counted from it may be some tenths of an eV too high, above all where the solute loses its moment.", "With the Co on Lu, relaxing moves the nearest atoms: 8 O by 0.04 Å inwards. The Co stays on the site, and as nearest neighbours has 8 O at 2.33 Å. By the cell's stress and the host's bulk modulus, each atom of Co would shrink the crystal by 6.6 Å³, or 56% of a mean atom's volume. For the fixed cell's strain, 0.02 eV has been taken off its energy there. The Co has a moment of 2.63 μB. A real solute's may fluctuate or be screened, which this calculation can't show, and its size and heat depend on it. The cell has a net moment of 3.04 μB, along the solute's.", "On Pd the Co would change the volume by −5.6 Å³, has a moment of 0.88 μB, and has 4 O at 1.93 Å. On Na it would change the volume by +1.9 Å³, has a moment of 2.54 μB, and has 8 O at 2.15 to 2.87 Å and 2 Pd at 2.85 Å. On O it would change the volume by +12.0 Å³, ends 0.69 Å off the site, has a moment of 2.04 μB, and has 3 Pd at 2.21 Å and 1 Na at 2.47 Å.", "No site between the atoms was calculated. Each cell was relaxed again after the Co had been pushed 0.3 Å off its place, so that no symmetry could hold it. That lowered the cell's energy by 0.14 eV for the lone Co on Na, and the results above are for that form. A lower form may still have been missed. Zero-point motion and the entropy of vibrations are left out.", "Only the neutral solute was calculated. The host's bands only touch or overlap slightly, so the real crystal may have a gap, and a charged solute may then cost less.", "The remaining notes are on the crystal's structure and ground state.", "The ground state's bands, in r²SCAN, touch or overlap only slightly, and that functional can close a real gap."]}, "run_times": {"this_property": ["Choice of a supercell: 3 s on 16 vCPUs (AMD EPYC).", "r²SCAN single point, 12 runs: from 11 s (16 atoms, 864 k-points) to 8.8 min (64 atoms, 6×6×6 k-mesh, spin-polarised) on 16 vCPUs (Intel Xeon), summing to 29 min.", "r²SCAN single point (64 atoms, 6×6×6 k-mesh, spin-polarised): 17 min on 32 vCPUs (Intel Xeon).", "r²SCAN relaxation in a fixed cell, 17 runs (64 atoms, 3×3×3 k-mesh): from 15 s (4 steps) to 8.9 min (spin-polarised, 6 steps) on 16 vCPUs (Intel Xeon), summing to 41 min.", "Together these used 28 vCPU-hours.", "Its runs, timed or not, include those on the perfect crystal, but not any shared ones behind its elements' energies and its competing phases."]}}